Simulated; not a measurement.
{"formula": "Li2Mg2(SO4)3", "space_group": "Pbcn", "property": "spin–orbit splittings at the band edges", "method": {"name": "r²SCAN with spin–orbit coupling", "program": "dft", "known_error": "In our tests on 11 semiconductors with no atom heavier than tellurium, r²SCAN's split-off energies were typically 5% under the measured ones (in Carrier and Wei, arXiv:cond-mat/0403409), while its gaps are usually too narrow, and its spin splittings have had only one test against measurement (Sakano et al., arXiv:1205.3005)."}, "notes": ["The bands, and so the gap, were made self-consistent with spin–orbit coupling, with no atom moved.", "The crystal has an inversion, which with time reversal keeps every level twofold, so no band's spins are split.", "The remaining notes are on the crystal's structure and ground state.", "The gap in r²SCAN is typically 20 to 30% too narrow, by our tests."], "values": {"r²SCAN_gap_without_the_coupling_eV": 6.53, "r²SCAN_gap_with_the_coupling_eV": 6.53, "valence_top_at": "Γ", "conduction_bottom_at": "Γ", "valence_spin_splitting_meV": 0, "valence_spin_splitting_coefficient_α_eV_Å": 0, "conduction_spin_splitting_meV": 0, "conduction_spin_splitting_coefficient_α_eV_Å": 0}, "structure": {"cell": {"a": 12.143, "b": 8.56, "c": 8.707}, "sites": [["Li", "8d", 0.1808, 0.2146, 0.2233], ["Mg", "8d", 0.1106, 0.2542, 0.5417], ["S", "4c", 0, 0.4528, 0.25], ["S", "8d", 0.1484, 0.1049, 0.8953], ["O", "8d", 0.0353, 0.1483, 0.9305], ["O", "8d", 0.0629, 0.4535, 0.6412], ["O", "8d", 0.0786, 0.3491, 0.332], ["O", "8d", 0.16, 0.0672, 0.3925], ["O", "8d", 0.1819, 0.1671, 0.7432], ["O", "8d", 0.2226, 0.1697, 0.015]], "relaxed_in": "r²SCAN", "starting_structure": "a measured one from the Crystallography Open Database"}, "ground_state": {"method": "r²SCAN", "program": "dft", "energy_above_hull_meV_per_atom": 0, "magnetic_order": "none"}, "notes_on_the_results": {"notes": ["Without the coupling, neither edge is a threefold level that lies clear of the other bands, so no split-off energy is given."]}, "run_times": {"this_property": ["r²SCAN+SOC single point with band energies (76 atoms, 18 k-points, with a search for the band edges over many further k-points): 77 s on 16 vCPUs (AMD EPYC)."]}}